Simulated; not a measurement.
{"formula": "Ba2HgSbP", "space_group": "P2_1/m", "property": "effective masses", "method": {"name": "r²SCAN+rVV10 without spin–orbit coupling or phonons, as the bare bands' conductivity masses, averaged over each edge's carriers at 300 K", "program": "The DFT code and BoltzTraP2 26.3.1", "known_error": "In our tests against HSE06 with spin–orbit coupling, r²SCAN's mean masses were 8% off for the electrons of 12 semiconductors and 13% off for the holes of nine, which were mostly too light."}, "notes": ["A carrier's mass is the harmonic mean over directions.", "The distance to the next band is the least at one k-point, among the states within 0.1 eV of the edge.", "Spin–orbit coupling on its heavy atoms can change the masses markedly.", "Coordinates of k are in the reciprocal axes of the conventional cell."], "caution": "The crystal's structure or ground state is in some doubt; see the notes after the results.", "structure": {"cell": {"a": 7.942, "b": 4.709, "c": 9.798, "beta": 106.19}, "sites": [["Ba", "2e", 0.1886, 0.25, 0.3957], ["Ba", "2e", 0.2311, 0.25, 0.9714], ["Hg", "2e", 0.5169, 0.25, 0.7357], ["Sb", "2e", 0.6921, 0.25, 0.303], ["P", "2e", 0.8397, 0.25, 0.8256]], "relaxed_in": "r²SCAN+rVV10", "starting_structure": "a calculated one from the Alexandria database"}, "values": {"electron_mass_mₑ": 0.57, "electron_masses_by_direction_mₑ": {"along b": 0.48, "at 6° from the normal to the bc plane": 0.49, "at 6° from c": 0.86}, "electron_density_of_states_mass_mₑ": 1.7, "effective_density_of_conduction_states_at_300_K_per_cm3": 5.7e+19, "conduction_bottom_at": "near k = (0.28, 0.5, −0.19)", "distance_to_the_next_conduction_band_eV": 0.0, "hole_mass_mₑ": 0.18, "hole_masses_by_direction_mₑ": {"along b": 0.075, "at 8° from the normal to the ab plane": 0.53, "at 8° from a": 0.99}, "hole_density_of_states_mass_mₑ": 0.31, "effective_density_of_valence_states_at_300_K_per_cm3": 4.4e+18, "valence_top_at": "Γ", "distance_to_the_next_valence_band_eV": 0.58}, "ground_state": {"method": "r²SCAN+rVV10", "program": "dft", "energy_above_hull_meV_per_atom": 12, "magnetic_order": "none"}, "notes_on_the_results": {"notes": ["Two bands meet at the conduction bottom, to within 5 meV.", "The remaining notes are on the crystal's structure and ground state.", "In r²SCAN+rVV10, a gap as narrow as this crystal's is often half the real one, or less."]}, "run_times": {"this_property": ["r²SCAN+rVV10 single point with band energies, 6 runs (10 atoms, 72 k-points): from 14 s to 32 s (both of those: bands at 320 k-points) on 16 vCPUs, summing to 2.0 min.", "r²SCAN+rVV10 single point with band energies (10 atoms, 72 k-points, bands at 1 k-point): 13 s on 4 vCPUs (Intel Xeon).", "BoltzTraP2, band interpolation and Boltzmann transport (10 atoms, 3 bands, 803 irreducible k-points): 20 s on 4 vCPUs (AMD EPYC).", "Together these used 35 vCPU-minutes."]}}